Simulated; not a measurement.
{"formula": "LaAgAl2Si", "space_group": "I4mm", "property": "optical response and colour of a metal", "method": {"name": "r²SCAN", "program": "dft", "known_error": "In our tests on 21 metals, its reflectance near 633 nm missed the measured one by 4 percentage points in the median, but by 19 to 28 in copper, TiN and AuAl₂, and in an earlier test by 38 in VN."}, "notes": ["The spectrum is that of independent particles, without local fields or spin–orbit coupling. The free electrons' damping isn't calculated, but taken as 0.1 eV. The transitions between bands are smeared by 0.1 eV, and their lifetimes, which would smooth peaks and dips, are left out.", "A reflectance is a flat surface's at normal incidence, and the colour is that of its mirror reflection in daylight. They and ε are means over polarisations. The film is free-standing and has that mean ε, and the sunlight is AM1.5G. The sphere is far smaller than the wavelength, and a value for a range is a mean over photon energy. The dip is the lowest clear local minimum from 390 to 750 nm, and its place is only rough.", "r²SCAN puts the filled d bands of Ag too high, so any transitions from them begin too low, in a true metal by some tenths of an eV. r²SCAN misplaces the f levels of La, so the transitions from or to them are unreliable.", "The lowest plasmon is taken as the first energy at which ε₁ rises through zero with an ε₂ under 2, or under 5 if that zero is sharp. The strongest peak of energy loss can lie far higher. Over 8 eV ε₁ often grazes zero, so the plasmon can be many eV wide, and another zero could have counted. Its energy hasn't been tested against measurement."], "values": {"unscreened_plasma_energy_of_free_electrons_eV": 3.29, "least_unscreened_plasma_energy_over_polarisations_eV": 2.29, "polarisation_of_plasmon_and_onset": "across c", "lowest_plasmon_eV": 13.75, "interband_onset_eV": null, "reflectance_percent": {"450 nm": 57, "550 nm": 52, "633 nm": 55, "650 nm": 56}, "permittivity_at_633_nm": {"ε1": 0.4, "ε2": 22}, "dip_in_reflectance": {"wavelength_nm": 520, "reflectance_percent": 51}, "interband_ε2": {"0.5 eV": 89, "0.75 eV": 39, "1 eV": 34, "1.25 eV": 31, "1.5 eV": 24, "2 eV": 21, "3 eV": 16, "5 eV": 7.0}, "colour_CIELAB": {"L*": 78, "a*": 3, "b*": -3, "C*": 4}, "sunlight_absorbed_by_an_opaque_piece_percent": 41, "daylight_through_a_10_nm_film_percent": 22, "width_of_hyperbolic_range_eV": 0.0, "absorption_of_a_small_sphere_in_water_um2_per_um3": {"400 to 700 nm": 13, "700 to 1350 nm": 4.9}, "mean_interband_ε2_from_800_to_2500_nm": 38}, "structure": {"cell": {"a": 4.299, "c": 10.912}, "sites": [["La", "2a", 0, 0, 0], ["Ag", "2a", 0, 0, 0.3686], ["Al", "4b", 0, 0.5, 0.2383], ["Si", "2a", 0, 0, 0.5986]], "relaxed_in": "r²SCAN", "starting_structure": "a guess, made by putting other elements into another crystal's structure, and relaxing or resizing it with learned potentials"}, "ground_state": {"method": "r²SCAN", "program": "dft", "energy_above_hull_meV_per_atom": 0, "magnetic_order": "none"}, "notes_on_the_results": {"notes": ["The free electrons' plasma energy is 3.29 eV (3.7 across c and 2.3 along c). The plasmon is given for light polarised across c, where the crystal conducts best. That polarisation's ε₁ first rises through zero at 2.19 eV, but with an ε₂ of 18 that is too damped to count as a plasmon. The lowest zero that is sharp, or has little loss, is the plasmon at 13.75 eV.", "For light polarised across c, the ε₂ of the transitions between bands is already over 1 at 0.3 eV, the lowest energy that is looked at, so no onset is given. A clear window, in which it stays under 1 just above the plasmon, is looked for only where the plasmon lies under 5 eV.", "At 633 nm, by axis, ε is −2.1 + 20i across c and 5.5 + 25i along c.", "The absorption of a small sphere of it in water has no strong, clear peak between 0.5 and 5 eV, but rises to 74 μm² per μm³ by 5 eV. The sphere's plasmon needs ε₁ near −3.5 and a small ε₂.", "From 0.3 eV, the lowest energy that is looked at, to 2.18 eV, ε₁ is negative for one polarisation and positive for another, and that is the widest of several such stretches. But to count as hyperbolic it has to be larger in size than ε₂ in both, and no such range is 0.05 eV wide. Within that stretch it comes nearest at 0.80 eV, where ε is −25 + 39i across c and 18 + 36i along c."]}, "run_times": {"this_property": ["r²SCAN single point with independent-particle optics (5 atoms, 576 k-points, 42 empty bands, k·p interpolation between the k-points): 3.4 min on 4 vCPUs (AMD EPYC)."]}}